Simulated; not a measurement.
{"reaction": "[Ru(H₂O)₆]³⁺ + H₂NSO₃⁻ ⇌ [Ru(H₂NSO₃)(H₂O)₅]²⁺ + H₂O", "what": "Binding of H₂NSO₃⁻, to give Ru(III) with 1 × sulfamate, at a net charge of +2", "ligand": {"name": "sulfamate", "as_a_neutral_molecule": "H₃NSO₃", "SMILES_without_its_movable_protons,_and_with_its_donors_numbered": "[O-:1]S([NH2:4])(=[O:2])=[O:3]"}, "about": "An equilibrium in water at 25 °C and infinite dilution, of the sort that decides what wet etches, cleans and polishes dissolve and keep in solution. A complex here has one central atom, and is given in its lowest form found, with whatever number of bound waters that has. Ions and ligands are crossed to fill series, so many of these species would really precipitate, polymerise or react further, or form too slowly to be seen, and none of that is considered.", "series": ["Binding of H₂NSO₃⁻, to give M(III) with 1 × sulfamate, at a net charge of +2", "Binding of L, with a charge of −1, to give Ru(III) with 1 × L, at a net charge of +2", "Binding of H₂NSO₃⁻, to give Ru(III) with n × sulfamate, at a net charge of +3 − n"], "method": {"solvent": "There are two models of the water, both inside a continuum. The fuller one gives each solute 12 explicit outer waters, beyond any that are bound to its centre. The other has no outer waters. The continuum has no hydrogen bonds, and hydrates small or highly charged ions too weakly, so without outer waters a reaction that neutralises charge is often too favourable by many powers of ten.", "structures": "The learned potential OrbMol-v2, with a cheap continuum and corrections from DFT, searched the number of bound waters, the donors, the protons' places, the shape and the conformation. The lowest forms were then relaxed in B3LYP-D4 by PySCF, in C-PCM water with SMD's radii, with def2-SVP on H to F, def2-TZVP on heavier atoms (less the main groups' f functions), and diffuse functions on N, chalcogens and halogens. They were ranked by their free energy in ωB97M-V, the main method, less 8 kJ/mol for each bound water, which is our estimate of its gain from outer waters. The lowest was given outer waters, as were any close second and any likely form with one or two more bound waters, which may last only among outer ones. The lowest of those was then taken, by that method and the potential's vibrations, or by DFT's own where those were in doubt. It's used in every method. The model with no outer waters uses the form from which that cluster was begun, which needn't be its own lowest. Except under its clusters, a species is described below as it is with no outer waters.", "outer_waters": "The learned potential searched about 250 arrangements of the outer waters on that form, and B3LYP-D4 relaxed the whole of the likeliest cluster in which the solute keeps its protons and ligands. Its vibrations are from one-sided differences of DFT's forces, less the potential's estimate of their anharmonic error. A solute X has the chemical potential of X(H₂O)₁₂, less that of (H₂O)₁₂ at a twelfth of the liquid's concentration. One minimum so stands for the liquid's many arrangements. Bound waters may come off as it relaxes, which leaves more than 12 outer ones, and those further ones are subtracted at water's own chemical potential. The solute's conformation isn't searched again among the waters, so it may keep an inner hydrogen bond that they would really open. A free ligand, or an ion with only water's ligands, usually has the mean of two or three independent searches. Any CCSD(T) value with outer waters is ωB97M-V's, plus what CCSD(T) changes in the reaction without them, in which each proton is for this counted as H₃O⁺ less H₂O. There is none if a species has another form among the waters.", "free_energies": "All methods share the terms for nuclear motion: a rigid rotor with B3LYP-D4's unscaled harmonic vibrations, from differences of its forces, with Grimme's free-rotor entropy for modes under about 100 cm⁻¹. Small imaginary wavenumbers, which waters' nearly free turns often give, count as real. The terms include the spin's multiplicity and the symmetry number, which for a complex and its clusters is that of its donors on the nearest ideal polyhedron, halved if it's chiral and its ligand isn't. A linear complex has the whole molecule's, if that is larger. Other forms, conformers and orbital degeneracy aren't counted. Solutes are at 1 mol/L, and water is the pure liquid.", "energies": "Final energies are single points by PySCF, in the def2-TZVPD basis with density fitting, in SMD's continuum of water at 25 °C, with SMD18's radii for Br and I and at least 2 Å for each metal. Elements past Kr have def2's scalar-relativistic core potentials, and there is no other relativity, no spin–orbit coupling and no counterpoise correction. The second continuum is C-PCM, with 1.2 times the van der Waals radii (1.32 Å for H, and at least 2.4 Å for metals) and no surface tensions. The values in a vacuum are on the same structures. There most ions with two or more negative charges don't bind their last electrons, which only the basis holds in. Open shells are unrestricted. Several fillings of the centre's open shell were tried where its levels lie close.", "water": "With outer waters, a water molecule's chemical potential is the step from (H₂O)₁₂ to (H₂O)₁₃, by the means of about 16 searches of each. Without them, it's that of one molecule in the continuum, at 55.34 mol/L.", "properties": "Charges, spins and Wiberg's bond orders are of ωB97M-V's orbitals in SMD, in intrinsic atomic orbitals that are built on the free atoms' Hartree–Fock orbitals. The frontier levels are that calculation's too, where the lowest empty one is often a diffuse state, and the dipole is about the centre of mass.", "tests": "Of 464 species that were searched again with twice the starts, 13 came out over 14 kJ/mol lower with outer waters, which is 2.5 powers of ten in a constant, and 13 as much higher. The largest fall was 25 kJ/mol. Of 925 searches of outer waters on ions that had several, 1 ended over 25 kJ/mol above their middle one, or the lower of two. Such a stray is left out, but wouldn't be noticed in a complex with a ligand, which nearly always has only one. In 189 reactions with no outer waters, ωB97M-V/def2-QZVPPD was 2.9 kJ/mol from the main method on average (4.2% of their free energies' mean size). In 189 reactions with no outer waters, ωB97M-V by Psi4 was 0.9 kJ/mol from the main method on average (1.3% of their free energies' mean size).", "runs": "The runs below include those on rival forms, whose warnings needn't apply to the forms that are used."}, "results": [{"model": "with 12 outer waters", "equation": "[Ru(H₂O)₆]³⁺ + H₂NSO₃⁻ ⇌ [Ru(H₂NSO₃)(H₂O)₅]²⁺ + H₂O", "known_error": "Against 553 binding constants that were measured, or follow from measured constants, ωB97M-V's values with 12 outer waters were 2.5 powers of ten off on average (50% of their mean size), with a mean error of +1.8. The other methods' average misses were: PBE0-D3(BJ) 3.3, r²SCAN-D4 2.9, CCSD(T) 2.5 (on 131). Between like-charged cases that differ only in the ion or the ligand, the 2741 changes were off by 67% of their measured mean size, and 92% of the 1754 of a power of ten or more had the right sign. Within one oxidation state, the 2708 changes were off by 67% of their measured mean size, and 92% of the 1736 of a power of ten or more had the right sign. The check of ωB97M-V, whose marks were 2 powers of ten, 50% and 85%, was missed. For the 270 with a ligand that we class, like this one, as binding by one donor, the mean error was +0.3, with a standard deviation of 1.9. For the 51 with this case's charges, the mean error was +0.3, with a standard deviation of 2.1. Too few have this ion or this ligand to give an error for those.", "scatter": "Independent searches of one solute's outer waters scatter by about 6 kJ/mol, which here is a standard deviation of about 1.3 in the value.", "log₁₀ K of binding": {"ωB97M-V": 4.8, "PBE0-D3(BJ)": 7.3, "r²SCAN-D4": 6.7}, "agreement": "The 3 methods agree in sign, and span 2.5, or 52% of ωB97M-V's value. They share the structures and the model of the water, whose errors aren't in that spread."}, {"model": "with no outer waters", "equation": "[Ru(H₂O)₆]³⁺ + H₂NSO₃⁻ ⇌ [Ru(H₂NSO₃)(H₂O)₅]²⁺ + H₂O", "known_error": "Against 553 binding constants that were measured, or follow from measured constants, ωB97M-V's values with no outer waters were 9.3 powers of ten off on average (185% of their mean size), with a mean error of +9.3. The other methods' average misses were: PBE0-D3(BJ) 10.0, r²SCAN-D4 10.1, LC-ωPBE-D3(BJ) 10.4, CCSD(T) 9.1 (on 188). Between like-charged cases that differ only in the ion or the ligand, the 2741 changes were off by 121% of their measured mean size, and 93% of the 1754 of a power of ten or more had the right sign. Within one oxidation state, the 2708 changes were off by 120% of their measured mean size, and 93% of the 1736 of a power of ten or more had the right sign. The check of ωB97M-V, whose marks were 2 powers of ten, 50% and 85%, was missed. For the 270 with a ligand that we class, like this one, as binding by one donor, the mean error was +6.9, with a standard deviation of 5.1. For the 51 with this case's charges, the mean error was +10.5, with a standard deviation of 5.4. Too few have this ion or this ligand to give an error for those.", "log₁₀ K of binding": {"ωB97M-V": 9.6, "PBE0-D3(BJ)": 11.8, "r²SCAN-D4": 12.2, "LC-ωPBE-D3(BJ)": 10.5}, "agreement": "The 4 methods agree in sign, and span 2.6, or 27% of ωB97M-V's value. They share the structures and the model of the water, whose errors aren't in that spread.", "in_another_continuum": {"ωB97M-V in C-PCM": 16.1}}], "free_energy's_parts_kJ_per_mol": {"ωB97M-V energy in a vacuum": -1194.3, "ωB97M-V SMD solvation": 1120.7, "B3LYP-D4 nuclear motion, with spin and symmetry": 18.7, "total with no outer waters": -54.9, "ωB97M-V change to the model with outer waters": 27.8, "total with 12 outer waters": -27.1}, "species": [{"species": "[Ru(H₂O)₆]³⁺", "spin": "doublet", "spins_tried": ["doublet"], "ωB97M-V_⟨S²⟩": 0.752, "coordination_number": 6, "shape": "octahedral", "bonds_to_the_centre": [{"donor": "H₂O", "B3LYP-D4_lengths_Å": [2.025, 2.026, 2.033, 2.034, 2.084, 2.084], "ωB97M-V_bond_orders": [0.41, 0.41, 0.41, 0.41, 0.35, 0.35]}], "ωB97M-V_charges_e": {"Ru": 1.47, "H₂O, on average": 0.26}, "ωB97M-V_spin_on_the_centre": 0.92, "most_positive_proton": {"on": "O", "ωB97M-V_charge_e": 0.459, "B3LYP-D4_bond_length_Å": 0.975}, "ωB97M-V_levels_eV": {"highest filled": -10.667, "lowest empty": -1.834}, "ωB97M-V_dipole_D": 0.03, "ωB97M-V_SMD_solvation_energy_kJ_per_mol": -1990.6, "B3LYP-D4_zero_point_energy_kJ_per_mol": 409.2, "symmetry_number": 24, "searched": {"relaxations by the learned potential": 396, "constitutions ranked by DFT": 6, "forms that DFT began to relax": 10}, "its_clusters_with_outer_waters": [{"hydrogen_bonds_given_to_the_outer_waters": 12, "hydrogen_bonds_taken_from_them": 2, "ωB97M-V_charge_on_them_e": 0.99, "B3LYP-D4_bonds_to_the_centre_Å": {"H₂O": [2.018, 2.02, 2.039, 2.05, 2.105, 2.11]}, "ωB97M-V_chemical_potential_less_that_with_no_outer_waters_kJ_per_mol": -108.7}, {"hydrogen_bonds_given_to_the_outer_waters": 12, "hydrogen_bonds_taken_from_them": 2, "ωB97M-V_charge_on_them_e": 0.98, "B3LYP-D4_bonds_to_the_centre_Å": {"H₂O": [2.026, 2.027, 2.041, 2.057, 2.096, 2.103]}, "ωB97M-V_chemical_potential_less_that_with_no_outer_waters_kJ_per_mol": -104.3}, {"hydrogen_bonds_given_to_the_outer_waters": 12, "hydrogen_bonds_taken_from_them": 2, "ωB97M-V_charge_on_them_e": 1.02, "B3LYP-D4_bonds_to_the_centre_Å": {"H₂O": [2.021, 2.027, 2.031, 2.058, 2.094, 2.121]}, "ωB97M-V_chemical_potential_less_that_with_no_outer_waters_kJ_per_mol": -104.6}]}, {"species": "H₂NSO₃⁻", "spin": "singlet", "most_positive_proton": {"on": "N", "ωB97M-V_charge_e": 0.327, "B3LYP-D4_bond_length_Å": 1.023}, "ωB97M-V_most_negative_donor's_charge_e": -1.08, "ωB97M-V_levels_eV": {"highest filled": -9.889, "lowest empty": 1.047}, "ωB97M-V_dipole_D": 5.49, "ωB97M-V_SMD_solvation_energy_kJ_per_mol": -295.9, "B3LYP-D4_zero_point_energy_kJ_per_mol": 103.3, "symmetry_number": 1, "searched": {"relaxations by the learned potential": 176, "constitutions ranked by DFT": 1, "forms that DFT began to relax": 1}, "its_clusters_with_outer_waters": [{"hydrogen_bonds_given_to_the_outer_waters": 2, "hydrogen_bonds_taken_from_them": 6, "ωB97M-V_charge_on_them_e": -0.24, "ωB97M-V_chemical_potential_less_that_with_no_outer_waters_kJ_per_mol": 7.6}, {"hydrogen_bonds_given_to_the_outer_waters": 2, "hydrogen_bonds_taken_from_them": 6, "ωB97M-V_charge_on_them_e": -0.25, "ωB97M-V_chemical_potential_less_that_with_no_outer_waters_kJ_per_mol": 9.0}, {"hydrogen_bonds_given_to_the_outer_waters": 2, "hydrogen_bonds_taken_from_them": 7, "ωB97M-V_charge_on_them_e": -0.27, "ωB97M-V_chemical_potential_less_that_with_no_outer_waters_kJ_per_mol": 6.2}]}, {"species": "[Ru(H₂NSO₃)(H₂O)₅]²⁺", "spin": "doublet", "spins_tried": ["doublet"], "ωB97M-V_⟨S²⟩": 0.752, "coordination_number": 6, "shape": "octahedral", "opposite_each_other": ["H₂O and H₂O", "H₂O and H₂O", "H₂O and amide N of H₂NSO₃"], "bonds_to_the_centre": [{"donor": "amide N of H₂NSO₃", "B3LYP-D4_lengths_Å": [2.12], "ωB97M-V_bond_orders": [0.43]}, {"donor": "H₂O", "B3LYP-D4_lengths_Å": [2.018, 2.027, 2.036, 2.041, 2.115], "ωB97M-V_bond_orders": [0.44, 0.43, 0.4, 0.4, 0.31]}], "ωB97M-V_charges_e": {"Ru": 1.39, "H₂NSO₃": -0.55, "H₂O, on average": 0.23}, "ωB97M-V_spin_on_the_centre": 0.92, "most_positive_proton": {"on": "O", "ωB97M-V_charge_e": 0.459, "B3LYP-D4_bond_length_Å": 0.975}, "ωB97M-V_levels_eV": {"highest filled": -10.73, "lowest empty": -1.751}, "ωB97M-V_dipole_D": 26.52, "ωB97M-V_SMD_solvation_energy_kJ_per_mol": -1134.9, "B3LYP-D4_zero_point_energy_kJ_per_mol": 454.2, "symmetry_number": 4, "searched": {"relaxations by the learned potential": 660, "constitutions ranked by DFT": 28, "forms that DFT began to relax": 24}, "B3LYP-D4_harmonic_wavenumbers_cm⁻¹": "16 43 112 129 146 156 165 177 198 202 208 223 238 253 258 298 320 358 362 400 417 431 469 481 491 506 519 525 573 592 615 656 684 691 734 804 839 869 924 946 1035 1158 1205 1235 1262 1542 1565 1573 1614 1641 1652 3310 3357 3404 3471 3688 3696 3710 3734 3743 3764 3771 3780", "B3LYP-D4_atoms_Å": "Ru 0.000 0.000 0.000; O -2.935 -0.315 1.864; S -2.691 -1.581 1.186; N -1.808 -1.079 -0.248; O -1.729 -2.447 1.857; O -3.872 -2.250 0.699; H -2.458 -0.516 -0.817; H -1.621 -1.930 -0.798; O 0.494 -1.060 1.645; O 1.004 -1.303 -1.200; O 1.783 1.107 0.257; O -0.976 1.345 1.160; O -0.440 1.154 -1.625; H 2.517 0.593 0.639; H -1.126 0.888 -2.264; H -0.140 -1.785 1.891; H 1.978 -1.258 -1.169; H -0.434 1.853 1.790; H 1.415 -1.360 1.747; H -1.753 0.957 1.637; H 2.138 1.505 -0.558; H 0.316 1.500 -2.136; H 0.755 -2.245 -1.216", "its_clusters_with_outer_waters": [{"hydrogen_bonds_given_to_the_outer_waters": 10, "hydrogen_bonds_taken_from_them": 3, "ωB97M-V_charge_on_them_e": 0.77, "B3LYP-D4_bonds_to_the_centre_Å": {"amide N of H₂NSO₃": [2.132], "H₂O": [2.009, 2.023, 2.035, 2.049, 2.122]}, "ωB97M-V_chemical_potential_less_that_with_no_outer_waters_kJ_per_mol": -79.5}], "the_first_cluster's_B3LYP-D4_atoms_Å": "Ru 0.000 0.000 0.000; O -3.019 0.071 1.788; S -2.734 -1.308 1.417; N -1.789 -1.158 -0.028; O -1.827 -1.982 2.349; O -3.892 -2.093 1.051; H -2.419 -0.769 -0.755; H -1.543 -2.119 -0.328; O 0.451 -0.660 1.843; O 0.991 -1.537 -0.864; O 1.819 1.092 0.057; O -1.027 1.586 0.792; O -0.458 0.658 -1.871; H 2.567 0.560 -0.313; H -1.424 0.588 -2.111; H -0.191 -1.268 2.269; H 1.985 -1.491 -0.831; H -0.483 2.341 1.222; H 1.380 -0.713 2.278; H -1.745 1.281 1.394; H 1.822 2.001 -0.360; H -0.122 1.533 -2.227; H 0.627 -2.465 -0.746; O 0.377 3.538 1.687; H 0.812 3.752 0.830; H 1.102 3.139 2.215; O 1.679 3.595 -0.777; H 2.495 4.083 -0.962; H 1.190 3.518 -1.637; O -0.380 -3.713 -0.557; H -0.372 -4.440 -1.198; H -0.404 -4.123 0.347; O 2.687 -0.708 3.061; H 3.430 -1.096 2.546; H 2.849 0.262 3.069; O 4.748 -1.798 1.529; H 4.825 -2.764 1.584; H 5.634 -1.461 1.744; O 3.530 -0.842 -0.709; H 4.055 -1.202 0.049; H 4.107 -0.869 -1.487; O 0.212 2.985 -2.923; H 0.597 2.946 -3.812; H -0.630 3.518 -2.996; O -2.074 4.366 -2.845; H -2.516 3.860 -2.121; H -2.653 4.266 -3.617; O 2.609 2.012 2.578; H 3.428 2.528 2.515; H 2.436 1.685 1.665; O -0.545 -4.460 2.029; H -1.084 -3.673 2.255; H -1.109 -5.222 2.236; O -3.072 2.808 -0.820; H -3.742 3.140 -0.202; H -2.327 2.501 -0.262; O -3.082 0.406 -2.089; H -3.579 0.303 -2.913; H -3.324 1.284 -1.709"}], "run_times": ["a search by a learned potential (OrbMol-v2, with a cheap continuum), with single points by B3LYP-D4 in C-PCM water in PySCF, 4 runs (3 to 19 atoms): 18 to 195 s each on 8 vCPUs (AMD EPYC).", "relaxation of the likeliest forms by B3LYP-D4 in C-PCM water, in PySCF, 2 runs (19 atoms): 747 to 863 s each on 8 vCPUs (AMD EPYC).", "a search by a learned potential (OrbMol-v2, with a cheap continuum), with single points and forces by B3LYP-D4 in C-PCM water in PySCF (19 atoms): 160 s on 8 vCPUs (Intel Xeon).", "relaxation of the likeliest forms by B3LYP-D4 in C-PCM water, in PySCF, 2 runs (3 to 7 atoms): 17 to 68 s each on 4 vCPUs (AMD EPYC).", "vibrations by B3LYP-D4 in C-PCM water, in PySCF, 2 runs (3 to 7 atoms): 5 to 59 s each on 4 vCPUs (AMD EPYC).", "def2-TZVPD single points in PySCF, in four functionals in SMD water, and in ωB97M-V also in C-PCM and a vacuum, 14 runs (3 to 23 atoms): 11 to 1,725 s each on 4 vCPUs (AMD EPYC, Intel Xeon).", "vibrations by B3LYP-D4 in C-PCM water, in PySCF, 2 runs (19 to 23 atoms): 388 to 786 s each on 16 vCPUs (AMD EPYC).", "a search of outer waters by a learned potential (OrbMol-v2, with a cheap continuum), 7 runs (43 to 59 atoms): 357 to 1,334 s each on 32 vCPUs (AMD EPYC, Intel Xeon).", "relaxation with outer waters by B3LYP-D4 in C-PCM water, in PySCF, 6 runs (43 to 55 atoms): 400 to 1,447 s each on 16 vCPUs (AMD EPYC, Intel Xeon).", "vibrations with outer waters by B3LYP-D4 in C-PCM water, in PySCF, 17 runs (43 to 59 atoms): 1,380 to 2,836 s each on 32 vCPUs (AMD EPYC, Intel Xeon).", "def2-TZVPD single points in PySCF, in three functionals in SMD water, 6 runs (43 to 55 atoms): 456 to 2,246 s each on 16 vCPUs (AMD EPYC).", "a search by a learned potential (OrbMol-v2, with a cheap continuum), with single points by B3LYP-D4 in C-PCM water in PySCF, 2 runs (23 to 26 atoms): 372 to 417 s each on 16 vCPUs (AMD EPYC).", "relaxation of the likeliest forms by B3LYP-D4 in C-PCM water, in PySCF, 3 runs (23 atoms): 1,126 to 1,550 s each on 16 vCPUs (AMD EPYC).", "a search by a learned potential (OrbMol-v2, with a cheap continuum), with single points and forces by B3LYP-D4 in C-PCM water in PySCF (26 atoms): 522 s on 16 vCPUs (Intel Xeon).", "relaxation with outer waters by B3LYP-D4 in C-PCM water, in PySCF (59 atoms): 2,984 s on 32 vCPUs (AMD EPYC).", "def2-TZVPD single points in PySCF, in three functionals in SMD water (59 atoms): 1,470 s on 32 vCPUs (Intel Xeon)."]}